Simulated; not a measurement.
{"formula": "LiBaNiF6", "space_group": "Cc", "property": "refractive index and optical absorption", "method": {"name": "r²SCAN+U by independent particles, moved to HSE06's gap, without excitons, local fields, phonons or spin–orbit coupling", "program": "dft", "known_error": "We have no test on magnets, and in our tests on 54 other crystals with direct gaps over 1.2 eV, it missed the refractive index measured below the gap by 3% on average."}, "notes": ["The onsets share the error of HSE06's gap. In our tests on 44 magnetic insulators of 3d metals, HSE06 missed the measured gap, mostly an edge of absorption, by 0.7 eV on average, and was usually too wide.", "Coordinates of k are in the reciprocal axes of the conventional cell.", "The remaining notes are on the crystal's structure and ground state.", "In our tests on five chlorides and bromides, the gap in r²SCAN with a U was up to 1.5 eV too narrow. We have tested no fluoride, whose gap may be several eV too narrow.", "r²SCAN+U can choose the wrong magnetic order, or give one to a crystal that really has none.", "With a U, an order of the d orbitals can distort a crystal far more than it really does."], "caution": "Some of these results are doubtful; see the notes after them.", "values": {"refractive_index_at_long_wavelengths": 1.54, "electronic_permittivity": 2.37, "refractive_index_at_589_nm": 1.56, "refractive_index_at_589_nm_by_polarisation": {"at 34° from c": 1.54, "along b": 1.55, "at 35° from a": 1.6}, "birefringence_at_long_wavelengths": 0.048, "birefringence_at_589_nm": 0.054, "abbe_number": 26, "onset_of_direct_absorption_at_1_per_μm_eV": 3.29, "onset_above_band_gap_eV": 0.03, "onset_of_direct_absorption_at_10_per_μm_eV": 5.45, "direct_absorption_at_589_nm_per_μm": 0, "efficiency_of_an_ideal_solar_cell_0.5_μm_thick_by_direct_absorption_percent": 1.2}, "structure": {"cell": {"a": 5.051, "b": 9.178, "c": 11.127, "beta": 91.58}, "sites": [["Li", "4a", 0, 0.1557, 0], ["Ba", "4a", 0.0028, 0.4993, 0.2459], ["Ni", "4a", 0.0132, 0.1692, 0.499], ["F", "4a", 0.1409, 0.019, 0.4095], ["F", "4a", 0.1944, 0.3112, 0.3932], ["F", "4a", 0.2174, 0.3233, 0.9047], ["F", "4a", 0.3126, 0.1884, 0.592], ["F", "4a", 0.3498, 0.1959, 0.0899], ["F", "4a", 0.4077, 0.4939, 0.1092]], "relaxed_in": "r²SCAN+U (U = 2.4 eV on Ni)", "starting_structure": "a calculated one from the Open Quantum Materials Database"}, "ground_state": {"method": "r²SCAN+U", "program": "dft", "energy_above_hull_meV_per_atom": 47, "magnetic_order": "ferromagnetic", "kind_of_order_is_decided_in_this_method": false}, "notes_on_the_results": {"notes": ["Every transition is moved up by 1.88 eV, which makes the least direct gap 3.28 eV, as in HSE06. The band gap in HSE06 is 3.25 eV, and without phonons nothing is absorbed between the two.", "The transition across r²SCAN+U's least direct gap, at a point near k = (0.3, 0.04, 0.4), is forbidden or nearly so: its Kane energy 2|p|²/m is under 0.01 eV. No transition at that point up to 3.0 eV higher has a mean Kane energy of 1 eV.", "The polarisations' onsets lie close together: their spread, from where one reaches 1 per μm to where all do, is 0.04 eV.", "Up to 10 eV, the mean ε₂, smoothed by 0.1 eV, has 6 peaks, of which the lowest in energy and the most prominent are 0.38 at 3.4 eV, 1.0 at 5.6 eV, 3.0 at 7.0 eV and 1.9 at 8.4 eV.", "The shift exceeds the gap that it corrects, so the strength of the absorption near the edge is uncertain. Where that absorption is strong, the index is uncertain too, even at long wavelengths. In a magnet one shift for all transitions is crude, and those within an ion's own shell, which colour many such crystals, are missing.", "The remaining notes are on the crystal's structure and ground state.", "The crystal's relaxation began in space group P-31c with 18 atoms in the primitive cell, and didn't keep that symmetry.", "The magnetic order is undecided, since the lowest states are too close to rank with confidence.", "The gap depends on the order: in r²SCAN+U and on the same k-points, another state, with opposed spins and no net moment, has a gap that is 0.07 eV wider."]}, "run_times": {"this_property": ["HSE06 single point with band energies (18 atoms, 30 k-points, bands at 6 k-points, spin-polarised): 2.2 min on 16 vCPUs (Intel Xeon).", "r²SCAN+U single point with independent-particle optics (18 atoms, 160 k-points, 80-point k-mesh for the optics, 150 bands, k·p interpolation between the k-points, spin-polarised): 1.9 min on 16 vCPUs (Intel Xeon).", "r²SCAN+U single point with independent-particle optics (18 atoms, 160 k-points, 1 k-point for the optics, 44 empty bands, spin-polarised): 3.0 min on 16 vCPUs (Intel Xeon).", "Together these used 1.9 vCPU-hours."]}}